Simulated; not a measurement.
{"formula": "CsRb3Cl4", "space_group": "Cmmm", "property": "effective masses", "method": {"name": "r²SCAN+rVV10 without spin–orbit coupling or phonons, as the bare bands' conductivity masses, averaged over each edge's carriers at 300 K", "program": "The DFT code and BoltzTraP2 26.3.1", "known_error": "We have no test on bands as narrow as its holes', whose masses depend strongly on the functional, and whose real carriers often hop as small polarons, while in our tests the electrons' masses of 12 semiconductors were 8% off HSE06's."}, "notes": ["A carrier's mass is the harmonic mean over directions.", "The distance to the next band is the least at one k-point, among the states within 0.1 eV of the edge.", "The remaining notes are on the crystal's structure and ground state.", "The gap of a halide in r²SCAN+rVV10 is typically 25 to 35% too narrow, by our tests."], "values": {"electron_mass_mₑ": 0.43, "electron_density_of_states_mass_mₑ": 0.43, "effective_density_of_conduction_states_at_300_K_per_cm3": 7e+18, "conduction_bottom_at": "Γ", "distance_to_the_next_conduction_band_eV": 0.7, "hole_mass_mₑ": 3.9, "hole_masses_by_direction_mₑ": {"along c": 3.2, "along a": 3.5, "along b": 5.7}, "hole_density_of_states_mass_mₑ": 12, "effective_density_of_valence_states_at_300_K_per_cm3": 1e+21, "valence_top_at": "Γ", "distance_to_the_next_valence_band_eV": 0.0}, "structure": {"cell": {"a": 9.416, "b": 13.294, "c": 4.691}, "sites": [["Cs", "2a", 0, 0, 0], ["Rb", "2b", 0.5, 0, 0], ["Rb", "4f", 0.25, 0.25, 0.5], ["Cl", "4h", 0.2613, 0, 0.5], ["Cl", "4i", 0, 0.2554, 0]], "relaxed_in": "r²SCAN+rVV10", "starting_structure": "a calculated one from the Alexandria database"}, "ground_state": {"method": "r²SCAN+rVV10", "program": "dft", "energy_above_hull_meV_per_atom": 19, "magnetic_order": "none"}, "run_times": {"this_property": ["r²SCAN+rVV10 single point with band energies, 2 runs (8 atoms, 32 k-points): 8 s (bands at 13 k-points) and 13 s (bands at 45 k-points) on 4 vCPUs (Intel Xeon).", "r²SCAN+rVV10 single point with band energies, 4 runs (8 atoms, 32 k-points): from 10 s (bands at 255 k-points) to 14 s (bands at 266 k-points) on 16 vCPUs (Intel Xeon), summing to 47 s.", "BoltzTraP2, band interpolation and Boltzmann transport (8 atoms, 11 bands, 555 irreducible k-points): 31 s on 4 vCPUs (AMD EPYC).", "Together these used 16 vCPU-minutes."]}}